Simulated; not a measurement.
{"formula": "SrCeO3", "space_group": "Pnma", "property": "Seebeck coefficient against doping and temperature", "of": {"carriers": "holes"}, "method": {"name": "Boltzmann equation at a constant relaxation time, on HSE06's bands with spin–orbit coupling, as our own script fitted them to its levels and r²SCAN's", "program": "The DFT code and BoltzTraP2 26.3.1", "known_error": "In our only tests with gaps over 1 eV in r²SCAN, on three oxides and TiCoSb, whose gaps reach 2.2 eV, it fell short of all 14 measured coefficients, typically by a third."}, "notes": ["BoltzTraP2 interpolated the bands from 61 k-points that symmetry leaves distinct, and misses further points near the edges by about 1 meV.", "Each mass is that of one parabolic band with as many holes and the same conductivity or Seebeck coefficient.", "The values without an axis are for grains of all orientations side by side.", "While one sign of carrier conducts, the coefficient depends on how the relaxation time changes with energy, and not on its length. The second set of values has scattering in proportion to the density of states, which in doped crystals missed measurements by more, nearly always falling short, and sometimes had the wrong sign.", "Doping only moves the Fermi level in the static crystal's bands, which is crude at 10²¹ per cm³. Phonon drag and polarons are left out, and whether the crystal can be so doped or so heated isn't calculated.", "The remaining notes are on the crystal's structure and ground state.", "The gap in r²SCAN is typically 20 to 30% too narrow, by our tests."], "caution": "Some of these results are doubtful; see the notes after them.", "values": {"net_doping_per_cm3": [1e+18, 1e+19, 1e+20, 1e+21], "seebeck_coefficient_microvolt_per_K": {"300 K": [688, 490, 300, 135], "600 K": [788, 589, 392, 202], "900 K": [834, 635, 437, 242]}, "seebeck_coefficient_with_scattering_by_density_of_states_microvolt_per_K": {"300 K": [574, 377, 197, 72], "600 K": [703, 504, 309, 132], "900 K": [767, 569, 371, 182]}, "seebeck_coefficient_by_axis_microvolt_per_K": {"a": {"300 K": [715, 518, 328, 154], "600 K": [805, 606, 409, 214], "900 K": [842, 644, 446, 249]}, "b": {"300 K": [674, 476, 286, 121], "600 K": [777, 579, 382, 194], "900 K": [829, 631, 433, 239]}, "c": {"300 K": [680, 482, 291, 128], "600 K": [780, 582, 385, 196], "900 K": [829, 630, 432, 238]}}, "conductivity_over_relaxation_time_1e18_per_ohm_m_s": {"300 K": [0.0084, 0.084, 0.82, 7.8], "600 K": [0.0066, 0.066, 0.66, 6.1], "900 K": [0.0051, 0.05, 0.5, 4.7]}, "conductivity_over_relaxation_time_by_axis_1e18_per_ohm_m_s": {"a": {"300 K": [0.0068, 0.068, 0.69, 7.7], "600 K": [0.0066, 0.066, 0.65, 6.4], "900 K": [0.0053, 0.053, 0.53, 5.1]}, "b": {"300 K": [0.0075, 0.075, 0.73, 6.3], "600 K": [0.0053, 0.053, 0.52, 4.7], "900 K": [0.0039, 0.039, 0.39, 3.6]}, "c": {"300 K": [0.011, 0.11, 1.1, 9.5], "600 K": [0.008, 0.08, 0.79, 7.2], "900 K": [0.0059, 0.059, 0.59, 5.5]}}, "fermi_level_below_the_valence_band_top_eV": {"300 K": [-0.13, -0.07, -0.01, 0.08], "600 K": [-0.34, -0.22, -0.1, 0.04], "900 K": [-0.57, -0.39, -0.21, -0.03]}, "conductivity_mass_in_electron_masses": {"300 K": [3.4, 3.4, 3.4, 3.6], "600 K": [4.3, 4.3, 4.3, 4.6], "900 K": [5.6, 5.6, 5.6, 6.0]}, "seebeck_mass_in_electron_masses": {"300 K": [4.5, 4.5, 4.7, 5.3], "600 K": [4.9, 4.9, 4.9, 4.9], "900 K": [4.6, 4.6, 4.6, 4.6]}, "highest_power_factor_over_relaxation_time_1e10_W_per_m_K2_s": {"300 K": 14, "600 K": 25, "900 K": 28}, "doping_at_that_power_factor_per_cm3": {"300 K": 1e+21, "600 K": 1e+21, "900 K": 1e+21}, "seebeck_coefficient_at_that_power_factor_microvolt_per_K": {"300 K": 137, "600 K": 202, "900 K": 242}, "gap_of_these_bands_eV": 3.99}, "structure": {"cell": {"a": 6.172, "b": 8.599, "c": 6.008}, "sites": [["Sr", "4c", 0.0479, 0.25, 0.4864], ["Ce", "4a", 0, 0, 0], ["O", "4c", 0.4542, 0.25, 0.6083], ["O", "8d", 0.2015, 0.5585, 0.7009]], "relaxed_in": "r²SCAN", "starting_structure": "a calculated one from the Materials Project"}, "ground_state": {"method": "r²SCAN", "program": "dft", "energy_above_hull_meV_per_atom": 21, "magnetic_order": "none"}, "notes_on_the_results": {"notes": ["The bands are r²SCAN's, corrected by a fit to HSE06's own levels at 50 k-points. Near the edges the fit misses a point that is left out of it by about 10 meV, on average.", "The bands have a gap of 3.99 eV, against a gap of 2.39 eV in r²SCAN with spin–orbit coupling. HSE06 places f bands only roughly, so these results would be unreliable if the narrow f bands of Ce lay near a band edge, which this calculation doesn't tell.", "Within 0.3 eV of their top, the valence bands have maxima at Γ (one valley), at Γ (one valley, 0.06 eV lower), at the zone-boundary point k = (0, 0.5, 0) (one valley, 0.10 eV lower), at Γ (one valley, 0.13 eV lower) and further off at other points. Here k is in the reciprocal axes of the conventional cell. Near the conduction band's bottom the fit misses one of HSE06's own levels by 42 meV. Valleys with a barrier of under 15 meV between them count as one.", "The highest power factor is sought among the dopings of 10¹⁷ to 10²¹ per cm³ that give the coefficient the carriers' own sign, and leave the Fermi level within 0.5 eV of the gap. At 600 and 900 K it is still rising at one of those limits.", "The remaining notes are on the crystal's structure and ground state.", "Learned potentials relaxed some other structures of this formula and put them higher, and DFT didn't calculate them, so one may still be lower."]}, "run_times": {"this_property": ["r²SCAN+SOC single point with band energies, 4 runs (20 atoms, 36 k-points): from 10 s (bands at 10 k-points) to 54 s (bands at 32 k-points) on 16 vCPUs, summing to 1.9 min.", "Gaussian-process model of a hybrid's correction to the bands, 4 runs: 1 to 3 s each on 4 vCPUs, summing to 8 s.", "HSE06+SOC single point with band energies, 4 runs (20 atoms, 18 k-points, light settings): from 22 min (bands at 12 k-points) to 27 min (bands at 9 k-points) on 32 vCPUs (Intel Xeon), summing to 1.7 h.", "BoltzTraP2, band interpolation and Boltzmann transport (20 atoms, 46 bands, 61 irreducible k-points): 13 s on 4 vCPUs (Intel Xeon).", "BoltzTraP2, band interpolation and search for valleys (20 atoms, 46 bands, 61 irreducible k-points): 3 s on 4 vCPUs (Intel Xeon).", "Together these used 55 vCPU-hours."]}}